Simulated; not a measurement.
{"material": "amorphous Hf₆₈Ta₃₂ oxide", "family": "amorphous high-κ oxides", "design": {"base": "Hf", "second": "Ta", "second_percent": 32, "third": null, "third_percent": 0, "fourth": null, "fourth_percent": 0, "nitrogen": 0}, "nominal_atomic_percent": {"Hf": 21.52, "O": 68.35, "Ta": 10.13}, "method": "One cell of this glass, which learned potentials quenched from the melt and DFT then relaxed. One cell's values scatter about the glass's. Springs kept the hot anions from pairing. So fast a quench leaves more disorder than a real glass has, and the composition may really crystallise or unmix. VASP then calculated the cells in r²SCAN+rVV10 at one k-point, without spin. A cell counts as relaxed if no force is over 0.15 eV/Å. A learned potential proposes how the ions follow a strain or a field, and directions in which it slides are pinned. That can leave one cell's modulus a fifth too high. The moduli are Voigt's averages, an upper bound. Neighbours are counted within 1.32 times the cation's usual distance to its three nearest anions, and their means are over the cations. The mean bond length averages each kind of bond's median. The formation energy is from the elements' crystals and molecules, whose runs had their own cutoff and k-meshes, with no correction. The electrons' responses are plain r²SCAN's. The spectrum is of independent electrons on a finer mesh, with the empty bands raised by HSE06's shift. Tauc's line is fitted where α is 30,000 to 200,000 per cm, and no gap is given where it ends well below the cells' lowest transitions. The index is at 633 nm, from ε∞ in a finite field, with that spectrum's dispersion.", "check_against_measurements": {"summary": "Against measurements on dense films and bulk glasses of oxides and oxynitrides, this method's mean error, and its root-mean-square error in a change, were: density 1% low and 5% (45 cases); Young's modulus 18% low and 21% (29 cases); index 1% high and 3% (34 cases); dielectric constant κ 3% low and 37% (76 cases); Tauc gap 13% low and 23% (31 cases, and 1 with no value). Over amorphous materials of all sorts, they were 1% high and 2% for 50 bond lengths, and 1% high and 13% for 53 coordination numbers. No formation energy or thermal conductivity was compared.", "properties": {"density": {"bar": "met", "least_change_taken_as_resolved": "12%"}, "Young's modulus": {"bar": "missed, with an error in a change of 21% (23% among films), against a bar of 11% and 64% for predicting no change", "least_change_taken_as_resolved": "26%"}, "refractive index": {"bar": "missed, with an error in a change of 4.1% among films, against a bar of 3.5% and 19% for predicting no change", "least_change_taken_as_resolved": "7%"}, "dielectric constant κ": {"bar": "missed, with an error in a change of 37% (45% among films), against a bar of 15% and 90% for predicting no change", "least_change_taken_as_resolved": "57%"}, "Tauc gap": {"bar": "missed, with an error in a change of 23%, against a bar of 9% and 39% for predicting no change", "least_change_taken_as_resolved": "26%"}, "mean bond length": {"bar": "missed, with an error in a change of 2.7% among films, against a bar of 2% and 22% for predicting no change", "least_change_taken_as_resolved": "4%"}, "mean coordination number": {"bar": "missed, with an error in a change of 13% (15% among films), against a bar of 10% and 69% for predicting no change", "least_change_taken_as_resolved": "17%"}}}, "atoms_in_the_cell": {"Hf": 21, "O": 67, "Ta": 10}, "density_g_per_cm3": 9.208, "youngs_modulus_gpa": 160.913, "mean_coordination": 6.419, "mean_bond_length_angstrom": 2.072, "formation_energy_ev_per_atom": -3.495, "static_dielectric_constant": 19.318, "refractive_index": 2.146, "tauc_gap_ev": 4.763, "bulk_modulus_gpa": 129.671, "shear_modulus_gpa": 62.216, "electronic_dielectric_constant": 4.448, "hse06_gap_between_levels_at_gamma_ev": 4.737, "failures": [], "structure_from_the_learned_potential": {"cubic_cell_side_angstrom": 10.78, "positions_angstrom": {"Hf": [[10.626, 0.606, 9.696], [8.074, 10.026, 1.308], [10.187, 10.575, 6.628], [4.284, 5.226, 5.415], [4.57, 0.174, 2.488], [4.822, 9.782, 10.202], [2.726, 1.786, 10.298], [1.009, 1.143, 4.282], [4.413, 1.738, 5.265], [1.171, 8.238, 9.431], [5.91, 6.03, 0.515], [2.996, 6.936, 2.979], [7.736, 0.316, 4.386], [9.525, 6.799, 6.602], [4.986, 3.808, 8.042], [7.203, 1.213, 7.96], [10.186, 2.533, 1.27], [3.911, 6.782, 8.937], [7.824, 4.221, 5.444], [8.769, 7.217, 9.597], [1.879, 2.774, 7.121]], "O": [[2.974, 6.998, 5.075], [10.42, 6.93, 0.142], [4.446, 8.725, 2.912], [7.655, 5.573, 10.215], [8.147, 6.196, 5.473], [6.047, 4.676, 6.411], [3.617, 0.37, 8.989], [6.365, 8.254, 5.377], [3.749, 3.438, 6.361], [9.833, 4.089, 4.981], [0.952, 1.525, 0.411], [1.529, 8.405, 3.552], [3.141, 0.895, 3.759], [0.819, 10.088, 8.276], [1.866, 2.871, 4.869], [3.024, 3.063, 1.124], [6.023, 10.204, 1.019], [8.052, 7.99, 7.713], [8.148, 8.779, 10.512], [2.114, 8.09, 7.296], [1.051, 5.805, 2.666], [7.398, 9.395, 3.256], [1.223, 1.838, 8.821], [9.302, 0.658, 0.496], [7.804, 1.041, 2.485], [1.556, 10.036, 5.695], [2.95, 4.878, 3.741], [6.629, 2.935, 9.212], [5.27, 2.04, 2.12], [1.968, 7.781, 1.207], [3.305, 3.136, 8.873], [7.378, 4.538, 3.553], [0.175, 2.671, 3.096], [0.375, 1.517, 6.335], [5.487, 7.676, 8.069], [9.57, 2.806, 9.772], [5.832, 4.289, 1.566], [8.34, 3.325, 1.366], [10.419, 7.559, 8.448], [0.319, 6.447, 5.233], [9.773, 0.248, 4.661], [7.63, 10.585, 6.426], [9.655, 8.927, 2.125], [3.786, 5.71, 1.468], [9.17, 0.476, 8.286], [3.171, 8.815, 9.26], [2.046, 6.328, 9.821], [3.857, 5.626, 7.359], [4.5, 9.664, 6.765], [5.024, 5.221, 9.61], [5.002, 7.728, 10.614], [5.615, 0.362, 4.333], [3.571, 0.144, 0.691], [9.121, 5.411, 8.133], [8.261, 3.039, 7.317], [5.651, 1.887, 6.959], [2.985, 1.068, 6.579], [5.087, 6.335, 3.852], [6.819, 7.14, 1.948], [0.929, 0.041, 2.57], [0.55, 9.649, 10.748], [10.262, 8.617, 6.006], [7.452, 2.318, 4.582], [6.275, 10.321, 8.763], [0.346, 4.213, 0.561], [4.885, 3.422, 4.123], [1.17, 4.537, 6.48]], "Ta": [[1.389, 8.065, 5.483], [0.771, 4.475, 4.594], [6.087, 7.94, 3.466], [4.098, 3.906, 2.339], [8.343, 3.915, 9.044], [1.06, 5.875, 0.733], [0.651, 9.169, 1.901], [7.041, 2.939, 2.637], [2.875, 10.115, 7.468], [6.43, 8.907, 7.125]]}}, "structure_relaxed_by_dft": {"cubic_cell_side_angstrom": 10.613, "positions_angstrom": {"Hf": [[10.468, 0.603, 9.429], [7.752, 9.983, 0.821], [10.094, 10.154, 6.469], [4.291, 5.359, 5.248], [4.365, 0.222, 2.526], [4.854, 9.627, 10.148], [2.773, 1.805, 10.155], [0.999, 1.167, 4.34], [4.306, 1.875, 5.296], [1.127, 8.086, 9.289], [6.283, 6.282, 0.515], [3.143, 7.204, 2.673], [7.533, 0.089, 4.254], [10.025, 6.067, 6.422], [4.936, 3.928, 7.936], [7.044, 1.106, 7.941], [10.098, 2.501, 1.119], [3.973, 6.882, 8.846], [7.84, 4.021, 5.532], [8.62, 7.007, 9.118], [1.687, 2.983, 7.138]], "O": [[3.228, 7.146, 4.772], [10.316, 6.77, 10.482], [3.805, 8.983, 2.785], [7.888, 5.356, 10.11], [8.272, 6.219, 5.207], [6.036, 4.516, 6.246], [3.908, 0.428, 8.773], [5.703, 6.997, 5.623], [3.588, 3.622, 6.27], [9.812, 4.302, 5.038], [0.988, 1.365, 0.403], [1.228, 8.041, 3.368], [3.002, 1.151, 3.771], [0.881, 9.887, 8.07], [1.615, 3.023, 5.008], [2.96, 2.97, 1.202], [5.845, 9.832, 1.356], [7.768, 7.944, 7.471], [7.544, 8.092, 10.38], [2.3, 8.017, 7.163], [0.549, 5.496, 2.404], [7.082, 8.67, 4.414], [1.351, 1.714, 8.672], [9.113, 0.766, 0.395], [7.545, 0.855, 2.411], [1.523, 9.917, 5.433], [2.802, 4.866, 3.648], [6.549, 2.971, 9.136], [5.262, 2.17, 1.949], [1.736, 7.753, 1.027], [3.278, 3.28, 8.825], [7.172, 4.632, 3.667], [0.206, 2.715, 3.006], [0.262, 1.413, 6.289], [5.359, 8.341, 8.301], [9.517, 2.641, 9.536], [5.755, 4.517, 1.429], [8.249, 3.278, 1.467], [10.32, 7.296, 8.085], [1.01, 6.035, 5.162], [9.518, 0.092, 4.624], [7.08, 10.374, 6.366], [9.104, 9.006, 2.06], [3.12, 5.567, 1.278], [8.991, 0.201, 8.063], [3.041, 8.841, 9.283], [2.122, 6.264, 9.481], [3.976, 5.764, 7.233], [4.42, 9.577, 6.348], [5.324, 5.448, 9.375], [4.774, 7.584, 0.191], [5.505, 0.576, 4.228], [3.614, 0.267, 0.62], [8.534, 5.279, 7.679], [8.16, 2.761, 7.216], [5.492, 1.943, 6.975], [2.844, 1.153, 6.511], [5.021, 6.2, 3.308], [7.322, 6.907, 2.138], [0.795, 10.598, 2.61], [0.176, 9.435, 10.509], [10.316, 8.122, 5.8], [7.528, 2.291, 4.471], [6.613, 0.021, 9.604], [0.523, 4.019, 0.24], [4.838, 3.485, 3.997], [0.554, 4.557, 7.325]], "Ta": [[1.597, 7.985, 5.32], [0.804, 4.435, 3.982], [6.911, 6.729, 3.926], [4.063, 4.023, 2.219], [8.234, 3.794, 8.922], [1.173, 5.704, 0.549], [0.339, 9.013, 1.873], [6.889, 2.902, 2.665], [2.962, 10.055, 7.405], [6.232, 8.559, 6.572]]}}, "run_times": ["melt and quench on the learned potential PET-MAD-S 1.6 (with VASP's single points, to correct its pressure), 6 runs (98 to 101 atoms): 4,919 to 7,669 s each on 4 vCPUs (AMD EPYC).", "r²SCAN+rVV10 relaxation in VASP, 6 runs (98 to 101 atoms): 332 to 3,121 s each on 16 vCPUs (AMD EPYC).", "r²SCAN response to a field in VASP, 4 runs (98 to 101 atoms): 885 to 1,856 s each on 16 vCPUs (AMD EPYC, Intel Xeon).", "r²SCAN+rVV10 force constants in VASP, 4 runs (98 to 101 atoms): 463 to 893 s each on 16 vCPUs (AMD EPYC, Intel Xeon).", "r²SCAN+rVV10 elastic constants in VASP, 6 runs (98 to 101 atoms): 761 to 1,374 s each on 16 vCPUs (AMD EPYC, Intel Xeon).", "HSE06 levels in VASP, 4 runs (98 to 101 atoms): 198 to 486 s each on 16 vCPUs (AMD EPYC).", "r²SCAN optical spectrum in VASP, 4 runs (98 to 101 atoms): 645 to 1,110 s each on 16 vCPUs (AMD EPYC, Intel Xeon)."]}